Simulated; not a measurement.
{"formula": "La5Zn3", "space_group": "P4/mmm", "property": "magnetic ground state among collinear orders", "method": {"name": "r²SCAN", "program": "dft", "known_error": "On metals with no moment on V to Ni or in an f shell in our tests, it told rightly whether a magnet has a net moment or is an antiferromagnet in 4 of 7, gave moments to 7 of 18 that have no magnetic order, and made weak magnets' moments several times too large. Its competing phases and elements may have used any of our builds. Put on one zero, their energies agreed within 0.13 meV per atom in nine of ten, but about one magnetic run in fifty ended in another state."}, "notes": ["The moments are spins alone, and a site's is that within a sphere whose radius is about 0.4 of its atom's shortest bond.", "A label such as La1 counts that element's sites, in the structure's order.", "The polarisation is averaged over about 0.1 eV.", "r²SCAN can give a metal moments that are too large, or that the real one lacks, and can choose the wrong order."], "caution": "Some of these results are doubtful; see the notes after them.", "values": {"magnetic_order": "ferrimagnetic", "kind_of_order_is_decided_in_this_method": false, "net_moment_μB_per_formula_unit": 1.45, "magnetisation_T": 0.072, "site_moments_μB": {"La1": -0.11, "La2": 0.19, "La3": 0.2, "Zn1": -0.07, "Zn2": -0.05}, "spin_polarisation_at_fermi_level_percent": 22, "list_of_orders": [{"order": "parallel spins on La2 and La3 with La1 opposed", "energy_meV_per_magnetic_atom": 0}, {"order": "spins opposed in none of the La3–La3 pairs at 3.51 Å and all of the La2–La2 pairs at 7.17 Å", "energy_meV_per_magnetic_atom": 1.5}, {"order": "spins opposed in all of the La3–La3 pairs at 3.51 Å and none of the La2–La2 pairs at 7.17 Å", "energy_meV_per_magnetic_atom": 11.5}]}, "structure": {"cell": {"a": 3.823, "c": 16.049}, "sites": [["La", "1a", 0, 0, 0], ["La", "2g", 0, 0, 0.2233], ["La", "2h", 0.5, 0.5, 0.3905], ["Zn", "1b", 0, 0, 0.5], ["Zn", "2h", 0.5, 0.5, 0.1161]], "relaxed_in": "r²SCAN", "starting_structure": "a calculated one from the Alexandria database"}, "ground_state": {"method": "r²SCAN", "program": "dft", "energy_above_hull_meV_per_atom": 3}, "notes_on_the_results": {"notes": ["By their coarse meshes of k-points, the list's energies can be several meV off.", "The magnetic order is undecided, since the lowest states are too close to rank with confidence. One of them has opposed spins and no net moment, and the values are for another. Spins are parallel out to 3.51 Å, and opposed in all of the La1–La2 pairs at 3.58 Å and in none of the La2–La3 pairs at 3.81 Å.", "No state is clearly lower than this one, of those found from 17 collinear starts. The list's distances and energies, per La, are from rougher runs with fewer k-points, on the structure relaxed from parallel spins. With the full k-points, and relaxed only where that promised a gain, the best other state whose large spins aren't parallel lies 0.5 meV per La higher. The list leaves out further states, from +12.3 up. One rougher run, whose opposed spins are slight within the atomic spheres, ended 2.3 meV per La above parallel spins, and isn't counted among the other states."]}}